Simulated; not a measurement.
{"formula": "Sn2SbTe4", "space_group": "Cmmm", "property": "orbital make-up of the electronic states", "method": {"name": "r²SCAN+rVV10, with Löwdin's projections of the states", "program": "our DFT code", "known_error": "In our tests on 61 crystals, our DFT code and VASP agreed within 0.05 eV on a centre and 1 point on a share nine times in ten, but another choice of orbitals often changes a share by 10 to 60% of itself, and typically moves a centre by 0.1 eV, or by 0.3 for an early metal's d and 0.7 for a metal's p."}, "notes": ["Our DFT code projects the states on free atoms' orbitals, made orthogonal by Löwdin's method, and our own script averages over energy, so counts and shares are approximate.", "A shell's centre is the mean energy of the middle 80% of its filled states, over all its element's atoms, and its marks are the means around their 10% and 90% points. Its count includes its share of the bonds, so a formally empty shell has one too.", "Energies are from the Fermi level, and states are counted down to −17 eV. A shell may have gaps between its marks, so its centre is a mean and needn't be a level. Weight in a distant band can pull a mark far out, and the centre too.", "Densities of states are of both spins, and are converged to about 5%, except beside narrow peaks and in dips. Those at the Fermi level are averaged over about 0.1 eV, so beside a steep edge they take in its tail.", "The rest of the states lies in shells that aren't named, such as most elements' outer s, or in no orbital, as between the atoms.", "These states are calculated without spin–orbit coupling, which would split Sb 5p, Sn 5p and Te 5p."], "structure": {"cell": {"a": 8.859, "b": 12.133, "c": 4.299}, "sites": [["Sn", "4e", 0.25, 0.25, 0], ["Sb", "2c", 0.5, 0, 0.5], ["Te", "4g", 0.249, 0, 0], ["Te", "4j", 0, 0.2445, 0.5]], "relaxed_in": "r²SCAN+rVV10", "starting_structure": "a calculated one from the Alexandria database"}, "values": {"filled_shells": {"Sn 5s": {"electrons_per_atom": 1.7, "centre_eV": -6.46, "lower_mark_eV": -10.4, "upper_mark_eV": -1.0}, "Sn 5p": {"electrons_per_atom": 2.1, "centre_eV": null, "lower_mark_eV": null, "upper_mark_eV": -1.2}, "Sb 5s": {"electrons_per_atom": 1.9, "centre_eV": -8.71, "lower_mark_eV": -12.2, "upper_mark_eV": -1.7}, "Sb 5p": {"electrons_per_atom": 2.7, "centre_eV": -3.68, "lower_mark_eV": null, "upper_mark_eV": -2.0}, "Te 5s": {"electrons_per_atom": 1.8, "centre_eV": -11.07, "lower_mark_eV": -12.3, "upper_mark_eV": -6.6}, "Te 5p": {"electrons_per_atom": 4.3, "centre_eV": -2.51, "lower_mark_eV": -5.9, "upper_mark_eV": -0.6}}, "states_at_the_fermi_level_per_eV_per_atom": 0.54, "mean_states_per_eV_per_atom_in_ranges_from_the_fermi_level": {"−1.5 to 0 eV": 0.65, "−0.3 to 0 eV": 0.62, "0 to 0.3 eV": 0.41, "0 to 1.5 eV": 0.16}, "shares_at_the_fermi_level_percent": {"Te 5p": 65, "Sn 5s": 16, "Sn 5p": 9, "Sb 5s": 5, "Sb 5p": 1, "Te 5s": 1, "the rest": 3}, "states_at_the_fermi_level_per_eV_per_atom_of_its_element": {"Sn 5s": 0.3, "Sn 5p": 0.17, "Sb 5s": 0.18, "Sb 5p": 0.055, "Te 5s": 0.012, "Te 5p": 0.62}}, "ground_state": {"method": "r²SCAN+rVV10", "program": "our DFT code", "energy_above_hull_meV_per_atom": 34, "magnetic_order": "none"}, "notes_on_the_results": {"notes": ["Part of Sn 5p lies far down, among the s bands, which pull its lower mark down to −11.4 eV, and can pull its centre too, which comes out at −4.12 eV, so neither is given as a value.", "Part of Sb 5p lies far down, among the s bands, which pull its lower mark down to −8.8 eV, so that isn't given as a value.", "Within 1.5 eV of the Fermi level the density of states, per eV and atom and averaged over about 0.1 eV, is highest (0.91) at −1.10 eV. Within 1.5 eV of the Fermi level it is lowest (0.004) at +0.80 eV."]}, "run_times": {"this_property": ["Our DFT code, r²SCAN+rVV10 single point with density of states (7 atoms, 200 k-points, 1,215-point k-mesh for the density of states): 21 s on 16 vCPUs (AMD EPYC)."]}}